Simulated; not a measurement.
{"formula": "Tl5BrCl4", "space_group": "R-3m", "property": "spin–orbit splittings at the band edges", "method": {"name": "r²SCAN with spin–orbit coupling", "program": "dft", "known_error": "In our tests on 11 semiconductors with no atom heavier than tellurium, r²SCAN's split-off energies were typically 5% under the measured ones (in Carrier and Wei, arXiv:cond-mat/0403409), while its gaps are usually too narrow, and its spin splittings have had only one test against measurement (Sakano et al., arXiv:1205.3005)."}, "notes": ["The bands, and so the gap, were made self-consistent with spin–orbit coupling, with no atom moved.", "The crystal has an inversion, which with time reversal keeps every level twofold, so no band's spins are split.", "Coordinates of k are in the reciprocal axes of the conventional cell.", "The remaining notes are on the crystal's structure and ground state.", "Without spin–orbit coupling, the gap in r²SCAN+rVV10 of a halide of Tl or Pb is typically about 10% too narrow.", "With spin–orbit coupling a gap in r²SCAN+rVV10 is usually too narrow, so it needn't be nearer the real one than the gap without."], "values": {"r²SCAN_gap_without_the_coupling_eV": 2.51, "r²SCAN_gap_with_the_coupling_eV": 2.27, "valence_top_at": "zone-boundary point k = (0, 0, 1.5)", "conduction_bottom_at": "zone-boundary point k = (0, 0, 1.5)", "valence_spin_splitting_meV": 0, "valence_spin_splitting_coefficient_α_eV_Å": 0, "conduction_spin_splitting_meV": 0, "conduction_spin_splitting_coefficient_α_eV_Å": 0}, "structure": {"cell": {"a": 4.539, "c": 55.286}, "sites": [["Tl", "3a", 0, 0, 0], ["Tl", "6c", 0, 0, 0.2027], ["Tl", "6c", 0, 0, 0.3987], ["Br", "3b", 0, 0, 0.5], ["Cl", "6c", 0, 0, 0.098], ["Cl", "6c", 0, 0, 0.3007]], "relaxed_in": "r²SCAN+rVV10", "starting_structure": "a calculated one from the Alexandria database"}, "ground_state": {"method": "r²SCAN+rVV10", "program": "dft", "energy_above_hull_meV_per_atom": 38, "magnetic_order": "none"}, "notes_on_the_results": {"notes": ["Without the coupling, neither edge is a threefold level that lies clear of the other bands, so no split-off energy is given.", "The remaining notes are on the crystal's structure and ground state.", "Another structure of this formula, one from the Materials Project in space group Cmmm, lies 34 meV per atom below the crystal."]}, "run_times": {"this_property": ["r²SCAN single point, 2 runs (10 atoms): 5 s (25 k-points) and 9 s (128 k-points) on 4 vCPUs (Intel Xeon).", "r²SCAN single point with band energies, 2 runs (10 atoms, 25 k-points): 11 s (bands at 35 k-points) and 17 s (bands at 55 k-points) on 4 vCPUs (Intel Xeon).", "r²SCAN+SOC single point with band energies (10 atoms, 25 k-points, with a search for the band edges over many further k-points): 8 s on 16 vCPUs (AMD EPYC).", "Together these used 4.9 vCPU-minutes."]}}